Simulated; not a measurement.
{"material": "amorphous As₄₅Sb₁₃Te₄₂", "family": "chalcogenide glasses", "design": {"Ge": 0, "As": 45, "Sb": 13, "Si": 0, "Ga": 0, "chalcogens": {"Te": 100}}, "nominal_atomic_percent": {"As": 45, "Sb": 13, "Te": 42.0}, "method": "One small cell of this glass, which a learned potential quenched from the melt. r²SCAN-D3 in the DFT code relaxed the atoms without spin, in a cell whose volume the potential had set, and HSE06 was run on the result. A gap lies between a cell's highest filled and lowest empty levels at Γ. The gap without tail states leaves about four orbitals per hundred atoms out of each band. The formation energy is from the elements' crystals, with no correction. The quench is many orders of magnitude faster than any real melt's, and the glass has no hydrogen or pores, so a deposited film may be denser or lighter. This composition may crystallise or unmix when it is really melted. In tests r²SCAN-D3 lowered the potential's resting cells by 20 to 75 meV/atom, so the potential's structures are approximate. No glass with Sb and without Ge was compared with measurements. In such selenides this potential has given Sb four Se at 2.72 Å, where measured Ge–Ga–Sb–Se glasses have three at 2.58 Å, so this network may be its artefact.", "check_against_measurements": "None of these values has been checked against measurements.", "atoms_in_the_cell": {"As": 37, "Sb": 11, "Te": 34}, "shows_crystalline_order": false, "formation_energy_ev_per_atom": 0.097, "r2scan_gap_ev": 0.46, "r2scan_gap_without_tail_states_ev": 0.967, "hse06_gap_ev": 0.633, "hse06_gap_without_tail_states_ev": 1.251, "relaxation": {"converged": true, "steps": 22, "energy_change_ev": -2.371, "largest_force_left_ev_per_angstrom": 0.05}, "structure_from_the_learned_potential": {"cubic_cell_side_angstrom": 13.688, "positions_angstrom": {"As": [[8.783, 11.869, 5.521], [10.188, 13.018, 3.809], [4.418, 11.632, 12.114], [0.762, 2.224, 9.594], [4.988, 10.853, 9.802], [8.512, 13.148, 1.959], [10.134, 13.526, 0.12], [4.29, 8.925, 3.688], [0.244, 12.111, 1.277], [0.052, 10.3, 13.199], [8.11, 4.463, 12.017], [1.573, 6.939, 7.61], [11.884, 8.921, 0.425], [6.585, 8.258, 6.425], [2.66, 7.073, 3.602], [5.024, 7.646, 8.316], [3.838, 13.633, 6.902], [8.02, 9.179, 3.758], [0.499, 4.641, 3.976], [11.312, 10.34, 2.383], [2.704, 12.303, 1.128], [13.379, 5.521, 6.988], [3.151, 9.853, 1.526], [0.503, 3.346, 11.799], [11.95, 3.623, 3.745], [8.749, 0.291, 6.923], [5.117, 11.504, 6.446], [13.625, 7.704, 1.694], [8.91, 7.869, 7.28], [2.082, 1.834, 13.046], [9.66, 1.476, 4.949], [0.197, 0.57, 4.695], [6.751, 12.453, 9.183], [1.675, 8.463, 0.065], [10.358, 2.297, 0.228], [6.328, 8.756, 10.119], [1.295, 4.107, 1.665]], "Sb": [[5.418, 9.761, 0.06], [9.296, 5.52, 1.898], [1.915, 0.149, 10.916], [8.323, 13.193, 11.594], [6.632, 5.785, 5.34], [2.535, 5.048, 11.313], [12.123, 2.233, 6.158], [12.563, 10.964, 10.731], [3.054, 13.013, 3.723], [11.025, 11.0, 6.753], [1.893, 2.666, 5.195]], "Te": [[7.277, 2.347, 3.875], [3.441, 5.686, 1.499], [1.271, 10.678, 9.236], [13.057, 5.449, 0.425], [0.618, 7.476, 10.139], [4.947, 0.687, 9.265], [9.31, 10.057, 8.798], [9.896, 5.419, 5.573], [8.45, 10.485, 1.384], [5.98, 5.198, 8.642], [12.236, 5.721, 9.389], [6.227, 1.792, 6.422], [1.207, 12.895, 7.465], [8.819, 10.47, 11.994], [10.509, 8.284, 3.891], [0.08, 10.635, 3.484], [12.887, 13.54, 11.74], [9.306, 6.597, 13.006], [5.027, 7.557, 12.065], [13.438, 7.985, 6.017], [3.599, 2.015, 3.034], [5.777, 12.158, 3.952], [6.871, 6.936, 2.599], [4.286, 3.113, 12.514], [10.148, 2.924, 11.35], [6.001, 13.498, 13.148], [7.84, 3.151, 0.755], [11.251, 13.488, 8.074], [8.46, 6.287, 9.396], [12.888, 1.476, 2.403], [3.706, 5.613, 5.519], [2.77, 3.712, 8.809], [9.979, 3.736, 7.772], [3.028, 10.054, 5.71]]}}, "structure_relaxed_by_dft": {"cubic_cell_side_angstrom": 13.688, "positions_angstrom": {"As": [[8.606, 12.004, 5.2], [10.103, 13.227, 3.674], [4.755, 11.393, 12.132], [1.156, 2.151, 9.634], [5.182, 10.753, 9.747], [8.531, 13.375, 1.737], [10.319, 13.234, 0.058], [4.32, 8.906, 3.707], [0.369, 12.03, 1.073], [0.195, 10.108, 13.17], [8.21, 4.324, 11.671], [1.187, 7.849, 8.252], [11.966, 8.848, 0.35], [6.467, 8.161, 6.299], [2.62, 7.122, 3.909], [4.976, 7.487, 8.166], [3.693, 13.575, 6.995], [8.154, 9.749, 4.148], [0.288, 4.684, 4.141], [11.334, 10.456, 2.154], [2.829, 12.084, 1.117], [13.53, 5.971, 7.168], [3.482, 9.651, 1.438], [0.506, 3.273, 11.791], [11.787, 3.631, 3.685], [8.239, 0.406, 6.938], [5.074, 11.539, 6.395], [13.518, 7.571, 1.819], [8.811, 7.91, 7.028], [2.101, 1.983, 13.262], [9.364, 1.523, 4.956], [0.042, 0.629, 4.674], [6.854, 12.36, 9.026], [1.865, 7.974, 0.38], [10.78, 1.965, 13.584], [6.368, 8.577, 9.922], [1.063, 3.903, 1.887]], "Sb": [[5.977, 9.471, 13.525], [9.459, 5.592, 1.753], [2.286, 0.25, 11.206], [8.67, 12.866, 11.492], [6.728, 5.708, 5.101], [2.393, 5.215, 11.589], [11.927, 2.205, 6.014], [12.809, 11.009, 10.882], [2.9, 13.028, 3.697], [10.819, 11.317, 6.561], [1.695, 2.68, 5.356]], "Te": [[6.962, 2.359, 3.837], [3.174, 5.886, 1.637], [1.756, 10.639, 9.839], [12.958, 5.321, 0.487], [0.045, 7.503, 10.61], [5.029, 0.536, 9.277], [9.288, 9.988, 8.561], [10.086, 5.397, 5.285], [8.294, 10.684, 1.65], [5.804, 5.12, 8.917], [12.176, 5.421, 9.342], [6.088, 1.902, 6.461], [1.375, 12.431, 7.73], [8.693, 10.107, 12.095], [10.554, 8.681, 3.936], [0.067, 10.594, 3.246], [13.125, 0.051, 11.582], [9.362, 6.447, 12.678], [4.748, 7.614, 11.735], [12.941, 8.467, 6.629], [3.482, 2.111, 3.188], [5.65, 12.318, 3.939], [6.868, 6.577, 2.397], [4.281, 3.377, 12.766], [10.0, 2.591, 11.044], [6.176, 13.494, 12.737], [8.586, 2.925, 1.037], [11.04, 13.674, 8.057], [8.56, 6.15, 9.246], [12.982, 1.457, 2.313], [3.854, 5.466, 5.464], [2.669, 4.285, 8.926], [9.755, 3.987, 7.689], [2.932, 10.146, 5.586]]}}, "run_times": ["a learned potential's quench at 0.5 K/ps in LAMMPS, 4 melts to a run, 4 runs (400 atoms): 6,628 to 7,552 s each on 4 vCPUs (AMD EPYC).", "a learned potential's quench of 6 small cells in LAMMPS (80 atoms): 224 s on 4 vCPUs (AMD EPYC).", "r²SCAN-D3 relaxation, 6 runs (80 to 82 atoms): 207 to 632 s each on 16 vCPUs (AMD EPYC).", "r²SCAN-D3 single point, 6 runs (80 to 82 atoms): 12 to 27 s each on 16 vCPUs (AMD EPYC, Intel Xeon).", "HSE06 single point, 6 runs (80 to 82 atoms): 26 to 45 s each on 16 vCPUs (AMD EPYC)."]}